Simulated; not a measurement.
{"material": "amorphous SiO₂/largely crystalline HfO₂ with an oxide layer of 75% Pr and 25% Ba", "family": "dipole layers between amorphous silica and largely crystalline hafnia", "design": {"dopant": "Ba", "codopant": "Pr", "share": 75}, "added_cations_1e14_per_cm2": {"Ba": 1.81, "Pr": 5.44}, "method": "Learned potentials made this structure. NEP89 quenched the two films, and PET-MAD relaxed them, and then, with every mass set to 25 u, melted the middle of the stack at 5000 K, held it at 3200 K for 4.5 ps, cooled it to 1400 K in 9 ps and then to 100 K, and relaxed it. r²SCAN in our DFT code at 500 eV (PAW, Γ point, dipole correction) then relaxed it for up to 12 steps, towards 0.12 eV/Å. Atoms tagged 0 stayed where the potentials put them, and those tagged 2 moved as one body. The undoped stacks' and crystalline oxides' values were calculated beforehand in our DFT code, with the same PAW files. A threshold shift is the vacuum step of a blank, which is the same stack with a layer of HfO₂, less this stack's. The learned potential is poor for open 4f shells, so it melted La in place of Pr, and only the DFT relaxation tells the two apart. There Pr is trivalent, with its 4f electrons held in the core, so their levels are left out of the gap.", "check_against_measurements": "This method missed its check: for six elements, differences between mean shifts were 0.32 V off, where 0.25 was allowed and predicting no change gives 0.44. That supports a large change's direction, and not its size. The other quantities are unchecked. No measured shift was compared for Ba. No measured shift was compared for Pr.", "limits": "There is no silicon channel, gate metal or fixed charge, and the layer was put at the interface by hand. The potentials have no explicit long-range electrostatics. PET-MAD's energies favour large dipoles more than r²SCAN's do, so it probably exaggerates differences between layers. The slab's free faces can set its gap. The melt's height is fixed by an assumed volume for each oxide, which the added thickness mostly repeats.", "note": "This is one small glass. Its step scatters from glass to glass by 0.6 to 1.2 V, depending on the layer, so only the mean of many is a prediction. A state's shares are as our DFT code divides it among the atoms, and another division would give other shares.", "caution": "Some of these results are doubtful; see the notes after them.", "zero_of_the_shifts": "The blank only adds HfO₂ to HfO₂, which should shift nothing, yet its vacuum step lies 0.26 ± 0.05 V from that of the stack with no layer, for an unknown cause. So the zero of these shifts is unsure by about that much, and those from the blank were mostly more negative than the measured ones.", "threshold_shift_of_all_cells_V": {"mean": -0.905, "standard_error": 0.081, "cells": 128, "mean_from_the_stack_with_no_layer": -0.641}, "r2SCAN": {"vacuum_step_hafnia_less_silica_eV": 0.992, "slab_gap_eV": 1.661, "highest_filled_state_shares": {"Si": 0.0, "O": 0.95, "Hf": 0.04, "Pr": 0.0, "Ba": 0.0}, "lowest_empty_state_shares": {"Si": 0.49, "O": 0.5, "Hf": 0.0, "Pr": 0.01, "Ba": 0.0}, "threshold_shift_V": -2.592, "largest_force_left_eV_per_angstrom": 0.116, "dopants": {"Ba": {"effective_coordination_number": 6.01, "oxygen_bond_angstrom": 2.785, "share_of_its_oxygens_on_Si": 1.0, "share_of_its_oxygens_on_Hf": 0.08}, "Pr": {"effective_coordination_number": 5.99, "oxygen_bond_angstrom": 2.431, "share_of_its_oxygens_on_Si": 0.59, "share_of_its_oxygens_on_Hf": 0.52}}, "Si_O_Si_bridges": 38, "oxygens_on_one_Si": 19, "O_O_bonds": 0}, "structure_from_the_learned_potentials": {"cell_angstrom": [10.5, 10.5, 30.0], "elements": "Si Si Si Si O Si O O O O O O O O Si O Si O O O O Si Si O Si O Si Si O Si O Si O O Si O O Si Si O Si O O O Si O Si O O O O O O O O Si O O O Si O O O O O O Si O O O Si O O O O Hf Hf Hf O O Hf O Hf O Hf O O Hf O O Hf Hf O O Hf Hf O O Hf Hf O O O O Hf O O Hf O Hf O O Hf O O O O O O O Hf O O O O Hf Hf O O O O O Hf Hf O O O O O O O O Hf Hf O O Pr Pr Ba Pr O O O O O O O Ba Pr O O Pr Pr", "tags": "1011010101001010100110011001000000101001000111001101111100101101010111101222222221111221111221211111112211122121212122121112112122111222121222221111111111111111111", "positions_angstrom": [[4.75, 1.053, 11.09], [0.029, 0.477, 6.477], [6.845, 8.226, 16.554], [1.298, 1.087, 10.147], [0.359, 4.674, 5.838], [9.15, 2.426, 11.191], [9.82, 3.483, 7.86], [8.412, 1.123, 11.807], [0.684, 6.24, 8.048], [4.721, 1.01, 12.697], [0.181, 1.954, 5.826], [3.672, 9.9, 8.129], [8.444, 9.847, 9.94], [10.15, 7.222, 5.849], [4.247, 4.034, 9.756], [7.643, 7.976, 5.927], [10.289, 6.164, 9.306], [6.54, 6.491, 7.725], [8.519, 3.264, 5.557], [4.054, 10.077, 10.644], [4.353, 3.908, 13.622], [5.299, 6.483, 8.737], [2.772, 0.63, 7.528], [9.175, 3.482, 12.4], [6.082, 1.361, 17.31], [7.267, 3.893, 7.779], [9.726, 9.904, 8.998], [2.367, 6.427, 10.874], [4.418, 3.445, 8.228], [9.18, 8.419, 6.353], [9.658, 9.838, 5.678], [4.358, 3.107, 6.658], [4.987, 6.878, 5.646], [2.139, 1.494, 8.756], [9.735, 3.516, 13.975], [1.559, 10.446, 6.686], [7.32, 1.271, 16.314], [0.732, 6.16, 6.418], [6.57, 6.749, 6.137], [5.203, 7.999, 9.347], [3.713, 6.039, 6.309], [9.44, 8.628, 7.972], [3.912, 6.239, 7.913], [4.41, 2.652, 10.634], [3.873, 8.952, 9.491], [2.527, 6.603, 12.432], [8.556, 4.02, 8.734], [9.779, 0.637, 7.922], [6.811, 8.804, 15.04], [5.97, 4.287, 15.604], [2.232, 6.563, 5.916], [0.02, 2.086, 10.415], [5.399, 5.246, 9.804], [7.081, 9.279, 12.194], [8.267, 3.209, 10.064], [7.488, 10.394, 11.155], [7.074, 5.351, 5.486], [8.817, 5.601, 9.057], [9.436, 2.105, 14.665], [9.993, 3.36, 6.249], [8.869, 4.713, 14.651], [2.178, 1.189, 11.448], [3.708, 4.437, 5.961], [0.612, 10.068, 9.832], [3.584, 1.677, 6.569], [0.816, 3.844, 13.759], [7.146, 3.866, 6.155], [0.592, 6.349, 10.629], [2.772, 7.796, 9.999], [6.263, 0.782, 10.511], [5.026, 5.108, 14.498], [5.812, 2.971, 5.924], [8.069, 8.971, 17.413], [0.793, 6.756, 24.461], [7.796, 6.755, 24.454], [4.296, 0.137, 22.983], [6.045, 2.801, 24.084], [7.795, 0.139, 22.985], [6.045, 4.272, 22.691], [9.547, 6.8, 22.498], [9.544, 2.801, 24.09], [2.78, 10.386, 18.486], [4.718, 9.154, 19.066], [7.509, 3.041, 20.497], [10.111, 7.168, 17.181], [6.046, 6.799, 22.498], [9.546, 4.272, 22.7], [2.606, 1.254, 16.785], [7.546, 6.747, 16.279], [4.308, 5.642, 20.859], [1.22, 9.156, 19.21], [7.796, 5.386, 22.981], [7.791, 3.949, 24.511], [7.737, 0.437, 20.88], [0.796, 5.388, 22.986], [9.339, 2.139, 20.158], [4.74, 3.091, 20.482], [6.071, 5.288, 18.539], [1.027, 3.587, 18.082], [2.554, 1.497, 20.28], [6.07, 0.27, 18.585], [2.904, 2.463, 18.573], [2.542, 1.552, 22.501], [2.544, 9.525, 22.7], [7.988, 9.541, 19.412], [1.104, 0.078, 20.685], [3.057, 8.13, 19.706], [0.793, 0.139, 22.987], [6.047, 1.549, 22.501], [6.078, 4.736, 20.375], [2.541, 6.803, 22.503], [0.858, 2.67, 20.127], [4.295, 5.387, 22.982], [0.828, 7.142, 19.031], [4.297, 6.754, 24.456], [8.858, 6.311, 18.486], [9.544, 9.523, 22.695], [4.296, 3.946, 24.509], [4.341, 0.299, 20.703], [6.046, 9.521, 22.694], [6.017, 1.634, 20.327], [6.329, 8.542, 19.93], [7.851, 5.625, 20.894], [0.794, 1.506, 24.462], [2.475, 5.009, 18.702], [9.569, 6.571, 20.334], [2.545, 2.801, 24.087], [9.095, 0.706, 18.787], [7.794, 9.197, 24.511], [0.792, 9.199, 24.512], [0.709, 5.512, 20.915], [0.402, 9.1, 17.399], [2.486, 6.234, 20.221], [2.544, 8.051, 24.088], [4.296, 9.196, 24.51], [0.795, 3.949, 24.514], [6.201, 2.683, 18.23], [7.795, 1.506, 24.46], [5.92, 6.197, 13.679], [4.294, 1.504, 24.456], [2.545, 4.273, 22.698], [9.544, 1.552, 22.504], [6.045, 8.049, 24.084], [9.544, 8.05, 24.084], [9.519, 3.476, 18.611], [9.587, 8.593, 20.081], [9.536, 0.435, 16.38], [2.67, 2.234, 13.493], [4.766, 8.74, 13.394], [1.617, 5.717, 14.77], [2.309, 0.555, 14.991], [2.917, 4.963, 10.236], [10.229, 7.307, 15.167], [5.398, 8.387, 17.313], [2.409, 3.285, 16.218], [0.432, 5.307, 16.898], [0.684, 1.69, 17.305], [6.67, 2.23, 13.965], [7.884, 4.506, 17.175], [4.683, 1.37, 16.508], [3.848, 5.844, 15.394], [4.291, 4.201, 17.413], [8.104, 6.958, 14.027]]}, "structure_after_r2SCAN": {"cell_angstrom": [10.5, 10.5, 30.0], "elements": "Si Si Si Si O Si O O O O O O O O Si O Si O O O O Si Si O Si O Si Si O Si O Si O O Si O O Si Si O Si O O O Si O Si O O O O O O O O Si O O O Si O O O O O O Si O O O Si O O O O Hf Hf Hf O O Hf O Hf O Hf O O Hf O O Hf Hf O O Hf Hf O O Hf Hf O O O O Hf O O Hf O Hf O O Hf O O O O O O O Hf O O O O Hf Hf O O O O O Hf Hf O O O O O O O O Hf Hf O O Pr Pr Ba Pr O O O O O O O Ba Pr O O Pr Pr", "tags": "1011010101001010100110011001000000101001000111001101111100101101010111101222222221111221111221211111112211122121212122121112112122111222121222221111111111111111111", "positions_angstrom": [[4.805, 1.085, 11.105], [0.029, 0.477, 6.477], [7.169, 8.905, 16.378], [1.314, 1.102, 10.158], [0.359, 4.674, 5.838], [9.214, 2.501, 11.147], [9.82, 3.483, 7.86], [8.507, 1.21, 11.831], [0.684, 6.24, 8.048], [4.803, 1.146, 12.7], [0.181, 1.954, 5.826], [3.672, 9.9, 8.129], [8.446, 9.918, 9.917], [10.15, 7.222, 5.849], [4.263, 4.059, 9.752], [7.643, 7.976, 5.927], [10.304, 6.133, 9.32], [6.54, 6.491, 7.725], [8.519, 3.264, 5.557], [4.114, 10.118, 10.634], [4.654, 4.33, 13.399], [5.299, 6.483, 8.737], [2.772, 0.63, 7.528], [9.304, 3.714, 12.183], [6.435, 2.057, 17.086], [7.267, 3.893, 7.779], [9.726, 9.904, 8.998], [2.402, 6.488, 10.845], [4.418, 3.445, 8.228], [9.18, 8.419, 6.353], [9.658, 9.838, 5.678], [4.358, 3.107, 6.658], [4.987, 6.878, 5.646], [2.139, 1.494, 8.756], [9.968, 4.001, 13.696], [1.559, 10.446, 6.686], [7.598, 1.73, 16.063], [0.732, 6.16, 6.418], [6.57, 6.749, 6.137], [5.21, 8.002, 9.335], [3.713, 6.039, 6.309], [9.44, 8.628, 7.972], [3.912, 6.239, 7.913], [4.425, 2.684, 10.631], [3.898, 8.977, 9.501], [2.625, 6.76, 12.367], [8.556, 4.02, 8.734], [9.779, 0.637, 7.922], [7.064, 9.441, 14.853], [6.293, 4.833, 15.361], [2.232, 6.563, 5.916], [0.051, 2.128, 10.338], [5.426, 5.247, 9.79], [7.284, 9.291, 12.175], [8.238, 3.148, 10.009], [7.581, 10.475, 11.185], [7.074, 5.351, 5.486], [8.817, 5.601, 9.057], [9.662, 2.657, 14.504], [9.993, 3.36, 6.249], [9.237, 5.305, 14.314], [2.204, 1.254, 11.443], [3.708, 4.437, 5.961], [0.614, 10.084, 9.835], [3.584, 1.677, 6.569], [1.053, 4.237, 13.398], [7.146, 3.866, 6.155], [0.636, 6.356, 10.616], [2.763, 7.835, 9.92], [6.325, 0.818, 10.553], [5.322, 5.576, 14.237], [5.812, 2.971, 5.924], [8.427, 9.636, 17.193], [1.176, 7.562, 24.224], [8.18, 7.561, 24.217], [4.679, 0.942, 22.747], [6.428, 3.607, 23.847], [8.179, 0.944, 22.748], [6.429, 5.078, 22.454], [9.931, 7.606, 22.262], [9.928, 3.607, 23.854], [3.132, 11.119, 18.258], [5.071, 9.911, 18.909], [7.879, 3.819, 20.279], [10.482, 7.884, 16.948], [6.43, 7.605, 22.262], [9.929, 5.078, 22.463], [2.915, 1.965, 16.6], [7.798, 7.409, 16.072], [4.689, 6.427, 20.622], [1.578, 9.892, 18.972], [8.179, 6.192, 22.744], [8.175, 4.755, 24.274], [8.135, 1.212, 20.642], [1.179, 6.194, 22.75], [9.684, 2.876, 19.947], [5.143, 3.889, 20.137], [6.427, 6.009, 18.279], [1.362, 4.317, 17.92], [2.898, 2.235, 20.064], [6.384, 1.032, 18.396], [3.247, 3.197, 18.353], [2.925, 2.358, 22.265], [2.928, 10.33, 22.463], [8.351, 10.29, 19.189], [1.461, 0.828, 20.448], [3.408, 8.888, 19.494], [1.177, 0.945, 22.75], [6.43, 2.355, 22.264], [6.46, 5.549, 20.136], [2.925, 7.609, 22.266], [1.211, 3.419, 19.926], [4.679, 6.193, 22.746], [1.208, 7.881, 18.78], [4.68, 7.559, 24.22], [9.219, 7.051, 18.246], [9.928, 10.329, 22.458], [4.68, 4.752, 24.273], [4.706, 1.086, 20.486], [6.43, 10.327, 22.458], [6.404, 2.421, 20.113], [6.696, 9.317, 19.742], [8.236, 6.414, 20.656], [1.178, 2.312, 24.225], [2.875, 5.752, 18.447], [9.947, 7.325, 20.091], [2.928, 3.606, 23.85], [9.412, 1.457, 18.535], [8.177, 10.003, 24.275], [1.176, 10.004, 24.275], [1.09, 6.268, 20.668], [0.755, 9.826, 17.159], [2.864, 6.973, 19.964], [2.927, 8.857, 23.851], [4.679, 10.002, 24.274], [1.179, 4.755, 24.277], [6.689, 3.423, 17.905], [8.179, 2.312, 24.224], [6.19, 6.666, 13.392], [4.678, 2.31, 24.219], [2.929, 5.079, 22.461], [9.928, 2.358, 22.268], [6.429, 8.855, 23.847], [9.928, 8.856, 23.848], [9.859, 4.222, 18.418], [9.96, 9.348, 19.832], [9.88, 1.111, 16.224], [2.893, 2.688, 13.245], [4.837, 8.977, 13.606], [1.851, 6.029, 14.657], [2.526, 1.178, 14.869], [2.942, 4.997, 10.231], [10.538, 7.89, 14.949], [5.732, 9.112, 17.143], [2.697, 3.999, 15.943], [0.725, 5.963, 16.742], [1.021, 2.423, 17.14], [6.814, 2.635, 13.833], [8.234, 5.228, 16.942], [5.001, 2.164, 16.33], [4.159, 6.402, 15.085], [4.676, 4.812, 17.222], [8.316, 7.611, 13.812]]}, "notes_on_the_results": {"known_limit": "Where our DFT code holds a lanthanide's 4f shell in the core, it uses pslibrary's PAW files with an added f projector. That projector was set by agreement with VASP, so a repeat in VASP isn't wholly independent. "}, "run_times": ["melt and quench of 2 cells with the learned potential PET-MAD, 64 runs (163 atoms): 4,009 to 5,451 s each on 4 vCPUs (AMD EPYC).", "r²SCAN relaxation in our DFT code, 128 runs (163 atoms): 138 to 1,197 s each on 16 vCPUs (AMD EPYC, Intel Xeon).", "HSE06 single point in our DFT code, 4 runs (163 atoms): 580 to 788 s each on 16 vCPUs (AMD EPYC)."]}